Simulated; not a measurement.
{"formula": "Cs2Ag2HgCl6", "space_group": "R-3m", "property": "electric field gradients and quadrupole couplings", "method": {"name": "r²SCAN+rVV10", "program": "dft", "known_error": "These runs use's own PAW data, which differ from the ground state's."}, "notes": ["The gradients are for atoms at rest. Vzz is the tensor's principal value of largest size. A coupling is the size of eQVzz/h, for the isotope's tabulated quadrupole moment Q (Stone, IAEA, INDC(NDS)-0833, 2021).", "Spin–orbit coupling is left out, which can move the gradients at and beside Hg. In our tests it moved some heavy elements' by next to nothing, and Bi's in Bi₂Se₃ by over half.", "We haven't compared a gradient at Hg with measurement, so the known error doesn't cover it.", "The remaining notes are on the crystal's structure and ground state.", "r²SCAN+rVV10 puts Cu's and Ag's filled d levels too high, so such a compound's gap is typically 1 to 2 eV too narrow, and can close."], "structure": {"cell": {"a": 7.799, "c": 19.214}, "sites": [["Cs", "6c", 0, 0, 0.2367], ["Ag", "6c", 0, 0, 0.4265], ["Hg", "3a", 0, 0, 0], ["Cl", "18h", 0.1522, 0.8478, 0.0874]], "relaxed_in": "r²SCAN+rVV10", "starting_structure": "a calculated one from the Alexandria database"}, "values": {"sites": {"Cs": {"Vzz_1e21_V_per_m2": 1.17, "asymmetry": 0.0, "isotope": "133Cs", "quadrupole_coupling_size_MHz": 0.097, "highest_NQR_line_MHz": 0.021}, "Ag": {"Vzz_1e21_V_per_m2": 19.0, "asymmetry": 0.0}, "Hg": {"Vzz_1e21_V_per_m2": -3.28, "asymmetry": 0.0, "Vzz_axis": "along c", "isotope": "201Hg", "quadrupole_coupling_size_MHz": 30.7, "highest_NQR_line_MHz": 15.3}, "Cl": {"Vzz_1e21_V_per_m2": 12.4, "asymmetry": 0.33, "isotope": "35Cl", "quadrupole_coupling_size_MHz": 24.5, "highest_NQR_line_MHz": 12.5}}}, "ground_state": {"method": "r²SCAN+rVV10", "program": "dft", "energy_above_hull_meV_per_atom": 66, "magnetic_order": "none"}, "run_times": {"this_property": ["r²SCAN+rVV10 single point with electric field gradients (11 atoms, 5×5×5 k-mesh): 29 s on 4 vCPUs (Intel Xeon)."]}}